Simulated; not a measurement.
{"formula": "La2NI2Br", "space_group": "C2/m", "property": "electric field gradients and quadrupole couplings", "method": {"name": "r²SCAN+rVV10", "program": "dft", "known_error": "In our tests on 74 crystals, 83 quadrupole couplings of various elements lay typically 10% from the measured ones, and within 25% four times in five, though small ones can be far off."}, "notes": ["The gradients are for atoms at rest. Vzz is the tensor's principal value of largest size. A coupling is the size of eQVzz/h, for the isotope's tabulated quadrupole moment Q (Stone, IAEA, INDC(NDS)-0833, 2021). A site's number counts its element's sites in the structure's order.", "Spin–orbit coupling is left out, which can move the gradients at and beside I. In our tests it moved some heavy elements' by next to nothing, and Bi's in Bi₂Se₃ by over half.", "The remaining notes are on the crystal's structure and ground state.", "The gap of a halide in r²SCAN+rVV10 is typically 25 to 35% too narrow, by our tests.", "With spin–orbit coupling a gap in r²SCAN+rVV10 is usually too narrow, so it needn't be nearer the real one than the gap without."], "structure": {"cell": {"a": 17.615, "b": 4.182, "c": 11.626, "beta": 118.55}, "sites": [["La", "4i", 0.0842, 0, 0.4546], ["La", "4i", 0.3702, 0, 0.2215], ["N", "4i", 0.0689, 0, 0.6474], ["I", "4i", 0.1576, 0, 0.021], ["I", "4i", 0.4433, 0, 0.7757], ["Br", "4i", 0.2784, 0, 0.3894]], "relaxed_in": "r²SCAN+rVV10", "starting_structure": "a calculated one from the Open Quantum Materials Database"}, "values": {"sites": {"La1": {"Vzz_1e21_V_per_m2": 16.0, "asymmetry": 0.61, "isotope": "139La", "quadrupole_coupling_size_MHz": 79.8, "highest_NQR_line_MHz": 16.4}, "La2": {"Vzz_1e21_V_per_m2": -10.2, "asymmetry": 0.68, "isotope": "139La", "quadrupole_coupling_size_MHz": 50.8, "highest_NQR_line_MHz": 10.4}, "N": {"Vzz_1e21_V_per_m2": 1.82, "asymmetry": 0.21, "isotope": "14N", "quadrupole_coupling_size_MHz": 0.898, "highest_NQR_line_MHz": 0.72}, "I1": {"Vzz_1e21_V_per_m2": 7.77, "asymmetry": 0.61, "isotope": "127I", "quadrupole_coupling_size_MHz": 129, "highest_NQR_line_MHz": 36.4}, "I2": {"Vzz_1e21_V_per_m2": 13.3, "asymmetry": 0.34, "isotope": "127I", "quadrupole_coupling_size_MHz": 221, "highest_NQR_line_MHz": 64.9}, "Br": {"Vzz_1e21_V_per_m2": 7.4, "asymmetry": 0.1, "Vzz_axis": "at 53° to its shortest bond (to La)", "isotope": "79Br", "quadrupole_coupling_size_MHz": 55.2, "highest_NQR_line_MHz": 27.7}}}, "ground_state": {"method": "r²SCAN+rVV10", "program": "dft", "energy_above_hull_meV_per_atom": 47, "magnetic_order": "none"}, "notes_on_the_results": {"notes": ["By Löwdin's projections, Br's p orbital along the axis of Vzz holds 1.75 electrons, and the two across it 1.80 each on average. These counts move charge from anions to cations, so they compare only between sites with like neighbours, and to about 0.03 electron. In our tests an imbalance of under 0.2 electron followed the gradient poorly."]}, "run_times": {"this_property": ["r²SCAN+rVV10 single point with electric field gradients (12 atoms, 108 k-points): 12 s on 16 vCPUs (Intel Xeon).", "r²SCAN+rVV10 single point (12 atoms, 108 k-points): 30 s on 16 vCPUs (Intel Xeon).", "Together these used 11 vCPU-minutes."]}}